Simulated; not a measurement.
{"formula": "Ba7Zr(BO3)6", "space_group": "R-3", "property": "band gap under pressure", "method": {"name": "r²SCAN, from cells of slightly less and more volume with the shape and atoms relaxed, at 0 K", "program": "dft", "known_error": "In our tests of r²SCAN on nine mostly stiff crystals without moments, the gap's dE/d ln V was on average 1.0 eV from the measured one and its dE/dP 7 meV per GPa, though a soft crystal's error per GPa can be many times that."}, "notes": ["The remaining notes are on the crystal's structure and ground state.", "The gap in r²SCAN is typically 20 to 30% too narrow, by our tests."], "caution": "Some of these results are doubtful; see the notes after them.", "values": {"gap_slope_with_pressure_meV_per_GPa": null, "gap_slope_with_log_volume_eV": null, "least_direct_gap_slope_with_log_volume_eV": -2.78, "hydrostatic_bulk_modulus_GPa": 56.3}, "structure": {"cell": {"a": 13.146, "c": 9.697}, "sites": [["Ba", "3a", 0, 0, 0], ["Ba", "18f", 0.0396, 0.4667, 0.309], ["Zr", "3b", 0, 0, 0.5], ["B", "18f", 0.0583, 0.1952, 0.248], ["O", "18f", -0.0032, 0.7459, 0.7961], ["O", "18f", 0.0382, 0.1495, 0.3839], ["O", "18f", 0.0443, 0.8656, 0.1677]], "relaxed_in": "r²SCAN", "starting_structure": "a guess, made by putting other elements into another crystal's structure, and relaxing or resizing it with learned potentials"}, "ground_state": {"method": "r²SCAN", "program": "dft", "energy_above_hull_meV_per_atom": 0, "band_gap_eV": 4.57, "magnetic_order": "none"}, "notes_on_the_results": {"notes": ["With 2% less and more volume (steps of 0.02 in ln V), and the shape and atoms relaxed, the pressure changes by +1.23 and −1.02 GPa, which is a bulk modulus of 56.3 GPa. Each 1% of volume changes a by 0.43% and c by 0.14%.", "The r²SCAN gap changes by +43 meV when squeezed and by −53 meV when stretched. Those make no single slope. The squeezed side alone gives a dE/d ln V of −2.14 eV and the stretched side −2.63, and neither counts as a result.", "The least direct gap changes by +52 meV when squeezed and by −60 meV when stretched, so its dE/d ln V is −2.78 eV and its dE/dP is 49.4 meV per GPa."]}, "run_times": {"this_property": ["r²SCAN relaxation in a fixed cell, 5 runs (32 atoms, 100 k-points): from 23 s (3 steps) to 35 s (6 steps) on 16 vCPUs (AMD EPYC), summing to 2.3 min.", "r²SCAN single point with band energies, 3 runs (32 atoms, 3×3×3 k-mesh, bands at 30 k-points): 10 to 12 s each on 16 vCPUs (AMD EPYC), summing to 32 s.", "Together these used 45 vCPU-minutes."]}}